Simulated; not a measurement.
{"formula": "MnGaF5·2H2O", "space_group": "Imma", "property": "Bader charges", "method": {"name": "r²SCAN+U (U = 1.7 eV on Mn), with Bader's analysis of the density", "program": "our DFT code", "known_error": "In our tests on over 100 crystals, our DFT code's and VASP's mean charges of an element differed by 0.01 e in the median, and by about 0.3 e at most, in perchlorates, where our DFT code's match a calculation with all the electrons."}, "notes": ["A Bader charge is not an oxidation state: in a salt it's usually smaller, and in an alloy it also counts how the atoms share the space.", "Our own script averages the atoms' charges, and gives any maximum of the density on a bond between two like atoms of a non-metal or metalloid to those atoms.", "The remaining notes are on the crystal's structure and ground state.", "In our tests on five chlorides and bromides, the gap in r²SCAN with a U was up to 1.5 eV too narrow. We have tested no fluoride, whose gap may be several eV too narrow.", "r²SCAN+U can choose the wrong magnetic order, or give one to a crystal that really has none."], "values": {"mean_charges_e": {"Mn": 1.67, "Ga": 2.22, "O": -1.26, "H": 0.64, "F": -0.79}, "mean_basin_volumes_Å3": {"Mn": 10.1, "Ga": 6.4, "O": 18.0, "H": 1.8, "F": 14.2}}, "structure": {"cell": {"a": 7.515, "b": 10.771, "c": 6.6}, "sites": [["Mn", "4a", 0, 0, 0], ["Ga", "4c", 0.25, 0.25, 0.25], ["O", "8h", 0, 0.072, 0.6971], ["H", "16j", 0.1031, 0.0928, 0.6149], ["F", "4e", 0, 0.25, 0.3152], ["F", "16j", 0.2145, 0.1263, 0.0535]], "relaxed_in": "r²SCAN+U (U = 1.7 eV on Mn)", "starting_structure": "a calculated one from the Materials Project"}, "ground_state": {"method": "r²SCAN+U", "program": "our DFT code", "energy_above_hull_meV_per_atom": 0, "magnetic_order": "antiferromagnetic"}, "notes_on_the_results": {"notes": ["The basins leave out 2% of the cell, where the density is under 0.001 electrons per bohr³."]}, "run_times": {"this_property": ["Our DFT code, r²SCAN+U single point with Bader charges (26 atoms, 144 k-points, spin-polarised): 32 s on 16 vCPUs (AMD EPYC)."]}}